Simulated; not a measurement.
{"formula": "Na2MgSi5O12", "space_group": "P2/c", "property": "point defect", "of": {"defect": "Mg on Na's site", "site": ["Na", "2e", 0, 0.052, 0.25]}, "method": {"name": "HSE06 supercell at one k-point, with the atoms held where r²SCAN left them after a search in PBEsol, and corrected for its size", "program": "VASP 6.6.1, with our DFT code for the band gap and the permittivities, and pydefect 0.10.1 for the correction"}, "notes": ["Charges from +1 to −1 were calculated, in a supercell of 120 atoms whose images lie 10.1 Å apart. There, at one mean-value k-point, away from Γ, VASP relaxed twelve defect structures with PBEsol, and then, with r²SCAN, the best at each charge that the defect held. A relaxation stops, often at its first step in the second functional, once it is predicted to gain under 4 meV more in the first or 8 meV in the second, and that gain is counted. One that runs out of steps may have up to 50 meV left. The size correction (after Kumagai and Oba) uses a static permittivity of 6.5 to 7.7 by axis. Of two sites it is on the one that is lowest at a charge of +1, by 0.04 eV in PBEsol. Its other charges were started only there, and on another site its levels may differ.", "This Mg has its usual valence at a charge of +1, so at −1 the last electrons may be trapped on the host's atoms beside it, or lie in its own 3s shell. Only the nearest neighbours are listed, so longer bonds may be left out.", "The remaining notes are on the crystal's structure and ground state.", "The gap in r²SCAN is typically 20 to 30% too narrow, by our tests."], "caution": "Some of these results are doubtful; see the notes after them.", "values": {"host_band_gap_eV": 7.0, "stable_charges": null, "transition_levels": [{"charges": "+1/-1", "above_valence_band_eV": null, "below_conduction_band_eV": null}]}, "structure": {"cell": {"a": 5.272, "b": 8.629, "c": 9.236, "beta": 104.62}, "sites": [["Na", "2e", 0, 0.052, 0.25], ["Na", "2f", 0.5, 0.4571, 0.25], ["Mg", "2e", 0, 0.6553, 0.25], ["Si", "2f", 0.5, 0.8469, 0.25], ["Si", "4g", 0.1989, 0.3351, 0.4628], ["Si", "4g", 0.3182, 0.1515, 0.0448], ["O", "4g", 0.0854, 0.2472, 0.0924], ["O", "4g", 0.1929, 0.4942, 0.9018], ["O", "4g", 0.2606, 0.1558, 0.8621], ["O", "4g", 0.3004, 0.307, 0.6439], ["O", "4g", 0.3168, 0.0151, 0.6243], ["O", "4g", 0.3994, 0.2336, 0.3872]], "relaxed_in": "r²SCAN", "starting_structure": "a measured one from the Crystallography Open Database"}, "ground_state": {"method": "r²SCAN", "program": "our DFT code", "energy_above_hull_meV_per_atom": 13, "magnetic_order": "none"}, "notes_on_the_results": {"notes": ["VASP then ran HSE06 on two of the defect's structures and on the perfect cell, with the atoms held. Those are the states that were stable in r²SCAN or might become so, and the hybrid hasn't tested any other charge. The valence-band top is the perfect cell's highest level, moved by r²SCAN's step from its k-point to the true top, and the gap of 7.0 eV is HSE06's by our DFT code.", "The study in r²SCAN has these doubts. At a charge of −1, but for the move of the conduction-band bottom to HSE06's, electrons are bound hardly more deeply than in the perfect crystal, if at all, and may lie on the host. So that charge isn't counted. Whether a charge more negative than 0 is stable isn't known, since that turns on an energy that this method can't give. The hybrid ran only on its structures, so a level beside a charge of −1 isn't settled here either.", "As the Fermi level rises through the gap, the defect's charge seems to go from +1 to −1. (+1/−1) isn't settled: at a charge of 0, the search for a trapped electron found only one that has at most a quarter of its orbital on any one atom, and whose depth this method can't give. Such a carrier can still be a small polaron that one atom shares with its neighbours. By r²SCAN or r²SCAN+rVV10, with the self-interaction taken out, most that we examined had over two thirds of their orbital on seven atoms. Whatever that state's energy, the charges +1 and −1 cross 6.10 eV above the valence-band top and 0.91 eV below the conduction-band bottom, so the donor level is at least that deep. The charge of −1 may not be stable at all, since the state at a charge of 0 may lie lower.", "Counting from the valence-band top, the study from r²SCAN's energies, in the same gap, has (+1/−1) unsettled at 6.15 eV. Not all of that study's levels are settled.", "At a charge of +1, it has 8 O at 2.17 to 2.72 Å, where Na had 8 O at 2.33 to 2.67 Å. At a charge of −1, it has 7 O at 2.10 to 2.51 Å, where Na had 8 O at 2.33 to 2.67 Å (of which 1 O is now 2.88 Å away).", "At a charge of −1 the extra electrons spread widely from each of the search's usual starting structures that settled in PBEsol, whose conduction band lies too low. So four distorted starting structures were relaxed again at a k-point where that band lies 0.71 eV higher. The lowest structure that kept those electrons localised was relaxed in r²SCAN at the usual k-point, and kept them there too.", "HSE06 often makes so wide a gap too narrow, by a few tenths of an eV or, in the widest, by over 2 eV, so levels may lie further from one edge or both than is given, and one just inside the true gap may be missed."], "on_the_method": {"known_error": "This sort of defect wasn't checked systematically, but donors' levels deeper than 0.1 eV were 0.3 eV from measured ones on average, and anion vacancies' 0.5 eV."}}, "run_times": {"this_property": ["Our DFT code, r²SCAN single point (40 atoms, 24 k-points): 16 s on 4 vCPUs (AMD EPYC).", "Our DFT code, HSE06 single point with band energies (40 atoms, 16 k-points, bands at 1 k-point): 2.4 min on 16 vCPUs (Intel Xeon).", "Our DFT code, r²SCAN single point with band energies (40 atoms, 54 k-points, bands at 4 k-points): 10 s on 16 vCPUs (Intel Xeon).", "Our DFT code, r²SCAN DFPT Γ-point phonons, permittivity and Born charges with their ground state (40 atoms, 24 k-points, further k-points of its own for the field's response): 1.7 min on 16 vCPUs (AMD EPYC).", "pydefect, finite-size charge corrections, 19 runs: 2 to 4 s each on 4 vCPUs (AMD EPYC), summing to 61 s.", "Its runs, timed or not, include those on the perfect crystal, and the semilocal search for the defect's structures."]}}